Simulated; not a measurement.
{"formula": "CuCrTiS4", "space_group": "Ima2", "property": "orbital make-up of the electronic states", "method": {"name": "r²SCAN, with Löwdin's projections of the states", "program": "our DFT code", "known_error": "In our tests on 61 crystals, our DFT code and VASP agreed within 0.05 eV on a centre and 1 point on a share nine times in ten, but another choice of orbitals often changes a share by 10 to 60% of itself, and typically moves a centre by 0.1 eV, or by 0.3 for an early metal's d and 0.7 for a metal's p."}, "notes": ["Our DFT code projects the states on free atoms' orbitals, made orthogonal by Löwdin's method, and our own script averages over energy, so counts and shares are approximate.", "A shell's centre is the mean energy of the middle 80% of its filled states, over all its element's atoms, and its marks are the means around their 10% and 90% points. Its count includes its share of the bonds, so a formally empty shell has one too.", "Energies are from the Fermi level, and states are counted down to −12 eV, or −17 for Cr 3d, Ti 3d and S 3p. A shell may have gaps between its marks, so its centre is a mean and needn't be a level. Weight in a distant band can pull a mark far out, and the centre too.", "Densities of states are of both spins, and are converged to about 5%, except beside narrow peaks and in dips. Those at the Fermi level are averaged over about 0.1 eV, so beside a steep edge they take in its tail.", "The rest of the states lies in shells that aren't named, such as most elements' outer s, or in no orbital, as between the atoms. Most metals' empty p shells aren't projected on, so their neighbours' counts and shares take in part of that weight.", "The remaining notes are on the crystal's structure and ground state.", "r²SCAN can give a metal moments that are too large, or that the real one lacks, and can choose the wrong order."], "caution": "The crystal's structure or ground state is in some doubt; see the notes after the results.", "structure": {"cell": {"a": 7.097, "b": 9.894, "c": 6.975}, "sites": [["Cu", "4b", 0.25, 0.1247, 0], ["Cr", "4a", 0, 0, 0.4995], ["Ti", "4b", 0.25, 0.7493, 0.2471], ["S", "4b", 0.25, 0.5047, 0.2339], ["S", "4b", 0.25, 0.5052, 0.7655], ["S", "8c", 0.0103, 0.7444, 0.9993]], "relaxed_in": "r²SCAN", "starting_structure": "a calculated one from the Alexandria database"}, "values": {"filled_shells": {"Cu 3d": {"electrons_per_atom": 9.6, "centre_eV": -2.3, "lower_mark_eV": -4.3, "upper_mark_eV": -1.1}, "Cr 3d": {"electrons_per_atom": 4.7, "centre_eV": -2.65, "lower_mark_eV": -5.9, "upper_mark_eV": -1.1}, "Ti 3d": {"electrons_per_atom": 2.6, "centre_eV": -3.49, "lower_mark_eV": null, "upper_mark_eV": -1.1}, "S 3p": {"electrons_per_atom": 4.7, "centre_eV": -3.75, "lower_mark_eV": -5.7, "upper_mark_eV": -1.4}}, "states_at_the_fermi_level_per_eV_per_atom": 0.028, "mean_states_per_eV_per_atom_in_ranges_from_the_fermi_level": {"−1.5 to 0 eV": 0.6, "−0.3 to 0 eV": 0.068, "0 to 0.3 eV": 0.079, "0 to 1.5 eV": 0.57}, "shares_at_the_fermi_level_percent": {"S 3p": 39, "Ti 3d": 38, "Cu 3d": 15, "Cr 3d": 3, "the rest": 5}, "states_at_the_fermi_level_per_eV_per_atom_of_its_element": {"Cu 3d": 0.029, "Cr 3d": 0.006, "Ti 3d": 0.075, "S 3p": 0.019}}, "ground_state": {"method": "r²SCAN", "program": "our DFT code", "energy_above_hull_meV_per_atom": 0, "magnetic_order": "antiferromagnetic"}, "notes_on_the_results": {"notes": ["Part of Ti 3d lies far down, among the s bands, which pull its lower mark down to −8.4 eV, so that isn't given as a value.", "Within 1.5 eV of the Fermi level the density of states, per eV and atom and averaged over about 0.1 eV, is highest (1.26) at −1.45 eV. It stays above half of that from −2.88 to −0.78 eV, which reaches beyond those 1.5 eV. Within 1.5 eV of the Fermi level it is lowest (0.025) at −0.05 eV.", "The remaining notes are on the crystal's structure and ground state.", "The crystal's structure is within 0.1 Å of space group Imma.", "The ground state's bands, in r²SCAN, touch or overlap only slightly, and that functional can close a real gap."]}, "run_times": {"this_property": ["Our DFT code, r²SCAN single point with density of states (28 atoms, 100 k-points, 700-point k-mesh for the density of states, spin-polarised): 8.2 min on 16 vCPUs (AMD EPYC)."]}}